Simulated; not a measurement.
{"formula": "Ta2O5", "space_group": "C2/c", "property": "point defect", "of": {"defect": "interstitial Ar"}, "method": {"name": "HSE06 supercell at one k-point, with the atoms relaxed from where r²SCAN left them after a search in PBEsol, and corrected for its size, with r²SCAN's changes of energy in a larger supercell of 168 atoms", "program": "VASP 6.6.1, with our DFT code for the band gap and the permittivities, and pydefect 0.10.1 for the correction", "known_error": "This sort of defect wasn't checked systematically, but donors' levels deeper than 0.1 eV were 0.3 eV from measured ones on average, and anion vacancies' 0.5 eV; those tests had no larger supercell and no relaxation in the hybrid. This method failed a later check on impurities of many sorts, though it would have passed without the cases in Ge. It missed 11 of 52 measured levels, and we allowed at most a fifth. With each missed one put at a band edge, it was off by 17% of the gap on average, and a guess of mid-gap by 24%. That leaves out 54 more, which it hadn't settled or hadn't been run for. Of the 33 in hosts other than Ge it missed 2, and was off by 9%, against that guess's 24%."}, "notes": ["Charges from +4 to −2 were calculated, in a supercell of 70 atoms whose images lie 9.7 Å apart. There, at one mean-value k-point, away from Γ, VASP relaxed 41 defect structures with PBEsol, and then, with r²SCAN, the best at each charge that the defect held. A relaxation stops, often at its first step in the second functional, once it is predicted to gain under 4 meV more in the first or 8 meV in the second, and that gain is counted. One that runs out of steps may have up to 50 meV left. The size correction (after Kumagai and Oba) uses a static permittivity of 20 to 47 by axis.", "In such a compound of Ta, HSE06's gap may be too wide as well as too narrow, and the levels' depths err with it.", "The remaining notes are on the crystal's structure and ground state.", "In a wide-gap oxide of Ti, V, Nb, Ta, Mo or W, the gap in r²SCAN is typically 0 to 15% below the measured edge of absorption, by our tests."], "caution": "Some of these results are doubtful; see the notes after them.", "values": {"host_band_gap_eV": 4.7, "stable_charges": null, "transition_levels": [{"charges": "+4/+3", "above_valence_band_eV": null, "below_conduction_band_eV": null}, {"charges": "+3/+2", "above_valence_band_eV": 1.59, "below_conduction_band_eV": 3.11}, {"charges": "+2/0", "above_valence_band_eV": 1.67, "below_conduction_band_eV": 3.04}]}, "structure": {"cell": {"a": 12.82, "b": 4.867, "c": 5.534, "beta": 103.83}, "sites": [["Ta", "8f", 0.1403, 0.2463, 0.2653], ["O", "4e", 0, 0.1032, 0.25], ["O", "8f", 0.1103, 0.4452, 0.975], ["O", "8f", 0.2049, 0.0707, 0.6276]], "relaxed_in": "r²SCAN", "starting_structure": "a calculated one from the Open Quantum Materials Database"}, "ground_state": {"method": "r²SCAN", "program": "our DFT code", "energy_above_hull_meV_per_atom": 0, "magnetic_order": "none"}, "notes_on_the_results": {"notes": ["Where this defect is positive or negative, the Ar atom itself probably stays neutral, and the carriers lie mostly on the host's atoms, so those levels aren't Ar's own. It wasn't tested whether the same distortion would hold them without the Ar, and no barrier to it was calculated.", "VASP then relaxed the perfect cell and six of the defect's structures in HSE06, on the same lattice. The perfect cell's atoms moved by up to 0.04 Å, which gained 0.08 eV, and the defect's structures were given the same moves beforehand. The valence-band top is the perfect cell's highest level, moved by r²SCAN's step from its k-point to the true top. The gap of 4.70 eV is HSE06's by our DFT code on r²SCAN's structure, plus the 0.01 eV by which relaxing widened it at the cell's k-point. These values leave out spin–orbit coupling, which narrows the ground state's gap by 0.04 eV.", "The study in r²SCAN has these doubts. At a charge of +4, but for the move of the valence-band top to HSE06's, holes are bound hardly more deeply than in the perfect crystal, if at all, and may lie on the host. So that charge isn't counted. Whether a charge more positive than +3 is stable isn't known, since that turns on an energy that this method can't give. The hybrid started only from its structures, so a level beside a charge of +4 isn't settled here either.", "A carrier is widely spread in the hybrid. In so small a cell its exchange with itself and the size correction then make its level too deep, so that isn't settled.", "A charge of −1 isn't counted, since its last carriers are probably the band's own, which only so small a cell holds near the defect.", "With r²SCAN, VASP also relaxed the states that are stable or nearly so in a larger supercell, of 168 atoms whose images lie 12.8 Å apart, and corrected them likewise. That changed their energies by +0.55 eV at +4, +0.31 eV at +3, 0.00 eV at +2, −0.09 eV at +1, −0.13 eV at 0 and −0.15 eV at −1. HSE06 wasn't run in that cell, and its energies at those charges are given the same changes. A still larger cell might move a level by up to as much again, either way.", "As the Fermi level rises through the gap, the defect's charge seems to go from +4 to +3, then +2, then 0, then −1. (+4/+3) isn't settled, and came out 0.38 eV above the valence-band top and 4.32 eV below the conduction-band bottom. (+3/+2) lies 1.59 eV above the valence-band top and 3.11 eV below the conduction-band bottom. (+2/0) lies 1.67 eV above the valence-band top and 3.04 eV below the conduction-band bottom. It takes more than one electron at once (negative U), and there the charge +1 lies 0.39 eV higher. (0/−1) isn't settled, and came out 4.57 eV above the valence-band top and 0.14 eV below the conduction-band bottom.", "Counting from the valence-band top, the study from r²SCAN's energies, in HSE06's gap of 4.69 eV on r²SCAN's structure, has (+4/+3) at 0.32 eV; (+3/0) at 1.61 eV. Not all of that study's levels are settled.", "At a charge of 0, it has 7 O at 2.33 to 2.83 Å. At a charge of −1, with one unpaired electron and 44% of the atoms' spin on five Ta, it has 7 O at 2.33 to 2.83 Å. At a charge of +2, it has 6 O at 2.37 to 2.86 Å and 2 Ta at 2.68 to 2.79 Å, and one O atom has moved 1.4 Å away from it. At a charge of +3, with one unpaired electron and 91% of the atoms' spin on two O, it has 10 O at 2.53 to 2.96 Å and 2 Ta at 2.64 Å, and one O atom has moved 2.0 Å away from it. At a charge of +4, it has 10 O at 2.52 to 2.94 Å and 2 Ta at 2.62 to 2.69 Å, and one O atom has moved 1.9 Å away from it.", "The defect's own relaxation in HSE06 gained 0.13 eV at +4, 0.10 eV at +3, 0.03 eV at +2, 0.04 eV at +1, 0.02 eV at 0 and 0.02 eV at −1. At a charge of −1 a carrier has a wide orbital, which in so small a cell gains up to 0.16 eV too much by exchange with itself, so it may be bound that much less.", "The following capture's numbers are only for information, and aren't settled, since one of its two states isn't counted as stable. At a charge of +2 the defect can capture an electron from the conduction-band bottom, which frees 2.65 eV. Its luminescence isn't settled, since with the atoms held the charge of +1 didn't stay on the defect, so these numbers are only for information. The atoms then move, by 10.1 amu^½ Å in mass-weighted distance, and give 2.50 eV to phonons, so the emission peaks at 0.15 eV. Of that relaxation, 0.19 eV is the correction for the cell's size, mostly for the ions' polarisation beyond it. The motion and its forces are only those within the cell. By the forces that set off that motion, the phonons' mean energy is 11 meV, and so the Huang–Rhys factor is 228. That makes the band 0.39 eV wide at half its height in the cold, and 0.85 eV at 300 K. The two states' parabolas cross 0.00 eV up, which is the classical barrier to capture without light. Any error in HSE06's gap passes into these energies. This capture is at the level (+2/+1), 2.05 eV above the valence-band top and 2.65 eV below the conduction-band bottom. That isn't among the levels above, since the state at a charge of +1 misses being stable by 0.39 eV where it comes nearest. In that state, with one unpaired electron and 63% of the atoms' spin on one O, it has 3 O at 2.20 to 2.43 Å.", "Each charge's spin was chosen at a k-point that splits degenerate levels, and in PBEsol unless another came close there, so a higher one may be the true one. Only its likeliest places were calculated, so a lower one may have been missed. At a charge of +3 it has pushed one O so far that it may have taken that atom's site, and left that atom as the interstitial. The two may then cost less apart. Only the nearest neighbours are listed, so longer bonds may be left out.", "This defect has no settled list of stable charges in HSE06 or DD-RSH-CAM, so the functionals aren't compared on those, or on whether it has donor or acceptor levels. No level has a value in two of them. These results aren't independent: each hybrid starts from r²SCAN's structures and spins and tries no other charge, and r²SCAN takes HSE06's band edges.", "Across a series of dopants between the atoms in this crystal, r²SCAN, HSE06 and DD-RSH-CAM mostly agree on the trend of the levels that all three give as values. Among 7 dopants, 13 pairs of those levels have the same charges and lie at least 5% of the gap apart in some functional, and all three put 11 of these pairs in the same order. That leaves out any level that one of them doesn't settle, on which they may agree less. On whether a dopant can turn positive, negative, both or neither anywhere in the gap, they agree for 6 of the 6 whose stable charges all three give."]}, "run_times": {"this_property": ["Our DFT code, r²SCAN single point (14 atoms, 60 k-points): 4 s on 4 vCPUs (AMD EPYC).", "Our DFT code, HSE06 single point with band energies (14 atoms, 36 k-points, bands at 7 k-points): 61 s on 16 vCPUs (AMD EPYC).", "Our DFT code, r²SCAN single point with band energies (14 atoms, 120 k-points, bands at 4 k-points): 8 s on 4 vCPUs (AMD EPYC).", "Our DFT code, r²SCAN DFPT Γ-point phonons, permittivity and Born charges with their ground state (14 atoms, 60 k-points, further k-points of its own for the field's response): 23 s on 16 vCPUs (AMD EPYC).", "pydefect, finite-size charge corrections, 51 runs: 2 to 4 s each on 4 vCPUs, summing to 2.2 min.", "Its runs, timed or not, include those on the perfect crystal, and the semilocal search for the defect's structures."]}}